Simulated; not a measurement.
{"formula": "Tb4PdGa12", "space_group": "Im-3m", "property": "optical response and colour of a metal", "method": {"name": "r²SCAN", "program": "our DFT code", "known_error": "In our tests on 21 metals, its reflectance near 633 nm missed the measured one by 4 percentage points in the median, but by 19 to 28 in copper, TiN and AuAl₂, and in an earlier test by 38 in VN."}, "notes": ["The spectrum is that of independent particles, without local fields or spin–orbit coupling. The free electrons' damping isn't calculated, but taken as 0.1 eV. The transitions between bands are smeared by 0.1 eV, and their lifetimes, which would smooth peaks and dips, are left out.", "A reflectance is a flat surface's at normal incidence, and the colour is that of its mirror reflection in daylight. They and ε are means over polarisations. The film is free-standing and has that mean ε, and the sunlight is AM1.5G. The sphere is far smaller than the wavelength, and a value for a range is a mean over photon energy.", "The 4f electrons of Tb are held in the core, so every transition from or to them is missing.", "The lowest plasmon is taken as the first energy at which ε₁ rises through zero with an ε₂ under 2, or under 5 if that zero is sharp. The strongest peak of energy loss can lie far higher. Over 8 eV ε₁ often grazes zero, so the plasmon can be many eV wide, and another zero could have counted. Its energy hasn't been tested against measurement.", "The remaining notes are on the crystal's structure and ground state.", "Tb is calculated as trivalent, with its 4f electrons held in the core, so their moment and levels are left out. Its PAW file is pslibrary's, regenerated with an added f projector that was set by agreement with VASP."], "structure": {"cell": {"a": 8.578}, "sites": [["Tb", "8c", 0.25, 0.25, 0.25], ["Pd", "2a", 0, 0, 0], ["Ga", "12d", 0.25, 0, 0.5], ["Ga", "12e", 0.2975, 0, 0]], "relaxed_in": "r²SCAN", "starting_structure": "a calculated one from the Materials Project"}, "values": {"unscreened_plasma_energy_of_free_electrons_eV": 3.67, "lowest_plasmon_eV": 14.38, "interband_onset_eV": null, "reflectance_percent": {"450 nm": 65, "550 nm": 61, "633 nm": 61, "650 nm": 62}, "permittivity_at_633_nm": {"ε1": -3.8, "ε2": 28}, "interband_ε2": {"0.5 eV": 110, "0.75 eV": 70, "1 eV": 54, "1.25 eV": 47, "1.5 eV": 36, "2 eV": 28, "3 eV": 17, "5 eV": 7.6}, "plasmonic_quality_−ε1/ε2_at_633_nm": 0.13, "colour_CIELAB": {"L*": 83, "a*": 0, "b*": -2, "C*": 2}, "sunlight_absorbed_by_an_opaque_piece_percent": 33, "daylight_through_a_10_nm_film_percent": 15, "absorption_of_a_small_sphere_in_water_um2_per_um3": {"400 to 700 nm": 11, "700 to 1350 nm": 3.6}, "mean_interband_ε2_from_800_to_2500_nm": 59}, "ground_state": {"method": "r²SCAN", "program": "our DFT code", "energy_above_hull_meV_per_atom": 0, "magnetic_order_without_4f_moments": "none"}, "notes_on_the_results": {"notes": ["With the transitions between bands, the lowest plasmon lies at 14.38 eV, where the mean ε₁ rises through zero and ε₂, with the free electrons' part, is 0.25.", "The mean ε₂ of the transitions between bands is already over 1 at 0.3 eV, the lowest energy that is looked at, so no onset is given. A clear window, in which it stays under 1 just above the plasmon, is looked for only where the plasmon lies under 5 eV.", "The absorption of a small sphere of it in water has no strong, clear peak between 0.5 and 5 eV, but rises to 70 μm² per μm³ by 5 eV. The sphere's plasmon needs ε₁ near −3.5 and a small ε₂."]}, "run_times": {"this_property": ["Our DFT code, r²SCAN single point with independent-particle optics (17 atoms, 6×6×6 k-mesh, 117 empty bands, k·p interpolation between the k-points): 25 min on 4 vCPUs (Intel Xeon)."]}}